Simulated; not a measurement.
{"formula": "Hf2Fe3Sn", "space_group": "P6_3/mmc", "property": "electric field gradients and quadrupole couplings", "method": {"name": "r²SCAN", "program": "dft", "known_error": "In our tests on 74 crystals, none a known magnet or with a U, 83 quadrupole couplings lay typically 10% from the measured ones, but small ones can be far off, and in four salts with nearly degenerate d orbitals Fe's Mössbauer splittings were mostly 1.6 to 3 times too large."}, "notes": ["The gradients are for atoms at rest. Vzz is the tensor's principal value of largest size. A coupling is the size of eQVzz/h, for the isotope's tabulated quadrupole moment Q (Stone, IAEA, INDC(NDS)-0833, 2021).", "Spin–orbit coupling is left out, which can move the gradients at and beside Hf and Sn. In our tests it moved some heavy elements' by next to nothing, and Bi's in Bi₂Se₃ by over half.", "The remaining notes are on the crystal's structure and ground state.", "r²SCAN puts the magnetic metals Cr, Fe and Co too low in energy beside many of their compounds, so one that has been made can seem unstable, most of all where that element is among its competing phases.", "r²SCAN can give a metal moments that are too large, or that the real one lacks, and can choose the wrong order."], "caution": "Some of these results are doubtful; see the notes after them.", "structure": {"cell": {"a": 5.142, "c": 8.403}, "sites": [["Hf", "4f", "1/3", "2/3", 0.0659], ["Fe", "6h", 0.8216, 0.6432, 0.25], ["Sn", "2a", 0, 0, 0]], "relaxed_in": "r²SCAN", "starting_structure": "a calculated one from the Alexandria database"}, "values": {"sites": {"Hf": {"Vzz_1e21_V_per_m2": -7.83, "asymmetry": 0.0, "Vzz_axis": "along c (towards a neighbouring Hf)", "isotope": "177Hf", "quadrupole_coupling_size_MHz": 638, "highest_NQR_line_MHz": 137}, "Fe": {"Vzz_1e21_V_per_m2": -3.55, "asymmetry": 0.53}, "Sn": {"Vzz_1e21_V_per_m2": -6.64, "asymmetry": 0.0}}}, "ground_state": {"method": "r²SCAN", "program": "dft", "energy_above_hull_meV_per_atom": 36, "magnetic_order": "antiferromagnetic", "kind_of_order_is_decided_in_this_method": false}, "notes_on_the_results": {"notes": ["At Fe and Sn, a coarser mesh of k-points may change the gradient by up to a quarter, or by 0.04 × 10²¹ V/m² where it is small.", "The gradients are those of the magnetic state, whose order, uneven filling of the orbitals or slight distortion can give a site a gradient or an asymmetry that the structure's symmetry forbids. Where it makes a site's atoms differ, the largest is given. Vzz runs from −7.83 to −6.00 at Hf and from −6.64 to −3.56 at Sn. An NQR line leaves out the hyperfine field of that order, which would split it.", "The remaining notes are on the crystal's structure and ground state.", "The magnetic order is undecided, since the lowest states are too close to rank with confidence.", "In its magnetic order, a distortion shifts atoms by up to 0.01 Å, which is averaged out in the structure that is given."]}, "run_times": {"this_property": ["r²SCAN single point with electric field gradients, 2 runs (24 atoms, spin-polarised): 2.9 min (300 k-points) and 5.7 min (588 k-points) on 16 vCPUs (Intel Xeon)."]}}